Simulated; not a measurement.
{"formula": "Sc2AsTe", "space_group": "R-3m", "property": "Bader charges", "method": {"name": "r²SCAN, with Bader's analysis of the density", "program": "our DFT code", "known_error": "In our tests on over 100 crystals, our DFT code's and VASP's mean charges of an element differed by 0.01 e in the median, and by about 0.3 e at most, in perchlorates, where our DFT code's match a calculation with all the electrons."}, "notes": ["A Bader charge is not an oxidation state: in a salt it's usually smaller, and in an alloy it also counts how the atoms share the space.", "Our own script averages the atoms' charges, and gives any maximum of the density on a bond between two like atoms of a non-metal or metalloid to those atoms.", "Electrons between the atoms, as in an electride, count as an atom's unless the density has a maximum there.", "The values leave out spin–orbit coupling."], "caution": "The crystal's structure or ground state is in some doubt; see the notes after the results.", "values": {"mean_charges_e": {"Sc": 1.61, "As": -1.89, "Te": -1.33}, "mean_basin_volumes_Å3": {"Sc": 11.8, "As": 31.2, "Te": 37.0}}, "structure": {"cell": {"a": 3.982, "c": 20.041}, "sites": [["Sc", "6c", 0, 0, 0.2621], ["As", "3a", 0, 0, 0], ["Te", "3b", 0, 0, 0.5]], "relaxed_in": "r²SCAN", "starting_structure": "a calculated one from the Alexandria database"}, "ground_state": {"method": "r²SCAN", "program": "our DFT code", "energy_above_hull_meV_per_atom": 38, "magnetic_order": "none"}, "notes_on_the_results": {"notes": ["The remaining notes are on the crystal's structure and ground state.", "The crystal lies 38 meV per atom above another structure of this formula, one built by analogy with a form of Sc₂AsSe, in space group P6_3/mmc."]}, "run_times": {"this_property": ["Our DFT code, r²SCAN single point with Bader charges (4 atoms, 2,704 k-points): 24 s on 4 vCPUs (AMD EPYC)."]}}